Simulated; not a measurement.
{"formula": "CrRuIrAl", "space_group": "F-43m", "property": "orbital make-up of the electronic states", "method": {"name": "r²SCAN, with Löwdin's projections of the states", "program": "our DFT code", "known_error": "In our tests on 61 crystals, our DFT code and VASP agreed within 0.05 eV on a centre and 1 point on a share nine times in ten, but another choice of orbitals often changes a share by 10 to 60% of itself, and typically moves a centre by 0.1 eV, or by 0.3 for an early metal's d and 0.7 for a metal's p."}, "notes": ["Our DFT code projects the states on free atoms' orbitals, made orthogonal by Löwdin's method, and our own script averages over energy, so counts and shares are approximate.", "A shell's centre is the mean energy of the middle 80% of its filled states, over all its element's atoms, and its marks are the means around their 10% and 90% points. Its count includes its share of the bonds, so a formally empty shell has one too.", "Energies are from the valence-band top, and states are counted down to −12 eV, or −17 for Cr 3d and Al 3p. A shell may have gaps between its marks, so its centre is a mean and needn't be a level. Weight in a distant band can pull a mark far out, and the centre too.", "The shares of the highest filled and the lowest empty state are means over any states that are degenerate with them. Those within 0.3 eV can differ, since a flatter band nearby can outweigh that state.", "The rest of the states lies in shells that aren't named, such as most elements' outer s, or in no orbital, as between the atoms. Most metals' empty p shells aren't projected on, so their neighbours' counts and shares take in part of that weight.", "These states are calculated without spin–orbit coupling, which would split Ir 5d.", "The remaining notes are on the crystal's structure and ground state.", "In an intermetallic compound, boride, carbide or silicide of a transition metal, the gap in r²SCAN can be too wide as well as too narrow.", "r²SCAN can choose the wrong magnetic order, or give one to a crystal that really has none."], "structure": {"cell": {"a": 5.977}, "sites": [["Cr", "4a", 0, 0, 0], ["Ru", "4c", 0.25, 0.25, 0.25], ["Ir", "4d", 0.75, 0.75, 0.75], ["Al", "4b", 0.5, 0.5, 0.5]], "relaxed_in": "r²SCAN", "starting_structure": "a calculated one from the Alexandria database"}, "values": {"filled_shells": {"Cr 3d": {"electrons_per_atom": 4.8, "centre_eV": -2.46, "lower_mark_eV": -5.3, "upper_mark_eV": -0.7}, "Ru 4d": {"electrons_per_atom": 7.5, "centre_eV": -2.83, "lower_mark_eV": -5.4, "upper_mark_eV": -1.2}, "Ir 5d": {"electrons_per_atom": 8.0, "centre_eV": -3.66, "lower_mark_eV": -5.6, "upper_mark_eV": -1.5}, "Al 3p": {"electrons_per_atom": 2.3, "centre_eV": -4.13, "lower_mark_eV": -6.8, "upper_mark_eV": -1.2}}, "shares_within_0.3_eV_of_the_valence_band_top_percent": {"Ru 4d": 35, "Cr 3d": 31, "Ir 5d": 25, "Al 3p": 2, "the rest": 7}, "shares_within_0.3_eV_of_the_conduction_band_bottom_percent": {"Cr 3d": 45, "Ru 4d": 30, "Ir 5d": 21, "Al 3p": 2, "the rest": 2}, "shares_of_the_highest_filled_state_percent": {"Cr 3d": 35, "Ru 4d": 33, "Ir 5d": 24, "the rest": 7}, "shares_of_the_lowest_empty_state_percent": {"Cr 3d": 59, "Ru 4d": 21, "Ir 5d": 17, "Al 3p": 2, "the rest": 1}}, "ground_state": {"method": "r²SCAN", "program": "our DFT code", "energy_above_hull_meV_per_atom": 0, "magnetic_order": "antiferromagnetic"}, "run_times": {"this_property": ["Our DFT code, r²SCAN single point with density of states (16 atoms, 6×6×6 k-mesh, 11×11×11 k-mesh for the density of states, spin-polarised): 1.9 min on 16 vCPUs (AMD EPYC)."]}}